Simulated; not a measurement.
{"formula": "Ag2Au5", "space_group": "C2/c", "property": "electric field gradients and quadrupole couplings", "method": {"name": "r²SCAN", "program": "dft", "known_error": "In our tests on 74 crystals, 83 quadrupole couplings of various elements lay typically 10% from the measured ones, and within 25% four times in five, though small ones can be far off."}, "notes": ["Spin–orbit coupling is left out, which can move the gradients at and beside Au. In our tests it moved some heavy elements' by next to nothing, and Bi's in Bi₂Se₃ by over half."], "caution": "Some of these results are doubtful; see the notes after them.", "values": {"sites": null}, "structure": {"cell": {"a": 12.933, "b": 5.006, "c": 7.569, "beta": 92.33}, "sites": [["Ag", "8f", 0.0713, 0.1671, 0.1061], ["Au", "4e", 0, 0.6666, 0.25], ["Au", "8f", 0.1422, 0.3334, 0.4634], ["Au", "8f", 0.2133, 0.1668, 0.82]], "relaxed_in": "r²SCAN", "starting_structure": "a calculated one from the Alexandria database"}, "ground_state": {"method": "r²SCAN", "program": "dft", "energy_above_hull_meV_per_atom": 13, "magnetic_order": "none"}, "notes_on_the_results": {"notes": ["The gradients are for atoms at rest. Vzz is the tensor's principal value of largest size, in 10²¹ V/m², and η its asymmetry. C_Q is the size of eQVzz/h, for ¹⁹⁷Au, which has spin 3/2 and Q = +547 mb (Stone, IAEA, INDC(NDS)-0833, 2021). A site's number counts its element's sites in the structure's order. None is given as a value, since a gradient at Au didn't settle.", "At Au1, Vzz = ±4.20 and η = 0.98, so ¹⁹⁷Au has C_Q = 55.5 MHz and its NQR line at 31.9 MHz. A coarser mesh of k-points changes it by 13%.", "The gradient at Au2 didn't settle, since its Vzz of about +2.21 changes by 0.58 on a coarser mesh of k-points.", "At Au3, Vzz = −3.14 at 33° to its shortest bond (to Au) and η = 0.93, so ¹⁹⁷Au has C_Q = 41.5 MHz and its NQR line at 23.5 MHz. A coarser mesh of k-points changes it by 12%.", "By Löwdin's projections, Au1's d orbitals hold 9.80 electrons, and dxy + dx²−y² − (dxz + dyz)/2 − dz² is +0.01, with z along the axis of Vzz; Au3's d orbitals hold 9.79 electrons, and dxy + dx²−y² − (dxz + dyz)/2 − dz² is +0.01, with z along the axis of Vzz. These counts move charge from anions to cations, so they compare only between sites with like neighbours, and to about 0.03 electron. A positive imbalance makes Vzz more positive, but uneven p orbitals, which aren't counted, often outweigh it.", "Vzz at other sites: Ag −1.09.", "At another element's site that isn't called unsure, a coarser mesh of k-points may change the gradient by up to a quarter, or by 0.04 × 10²¹ V/m² where it is small."]}, "run_times": {"this_property": ["r²SCAN single point with electric field gradients, 2 runs (14 atoms, 800 eV cutoff): 96 s (384 k-points) and 2.1 min (800 k-points) on 16 vCPUs (Intel Xeon).", "r²SCAN single point (14 atoms, 384 k-points): 51 s on 16 vCPUs (Intel Xeon).", "Together these used 73 vCPU-minutes."]}}